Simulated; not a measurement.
{"formula": "CaIr2Zn5", "space_group": "Immm", "property": "Mössbauer parameters", "of": {"nucleus": "193Ir"}, "method": {"name": "r²SCAN", "program": "dft", "known_error": "These runs use's own PAW data, which differ from the ground state's."}, "notes": ["Spin–orbit coupling is left out, which can move the gradients at and beside Ir. In our tests it moved some heavy elements' by next to nothing, and Bi's in Bi₂Se₃ by over half."], "values": {"sites": {"Ir": {"isomer_shift_mm_per_s": 0.84, "quadrupole_splitting_mm_per_s": 0.93, "Vzz_1e21_V_per_m2": 5.87, "asymmetry": 0.39, "Vzz_axis": "along a"}}}, "structure": {"cell": {"a": 4.035, "b": 7.45, "c": 9.572}, "sites": [["Ca", "2a", 0, 0, 0], ["Ir", "4j", 0.5, 0, 0.2472], ["Zn", "2d", 0.5, 0, 0.5], ["Zn", "8l", 0, 0.1815, 0.3328]], "relaxed_in": "r²SCAN", "starting_structure": "a calculated one from the Alexandria database"}, "ground_state": {"method": "r²SCAN", "program": "dft", "energy_above_hull_meV_per_atom": 108, "magnetic_order": "none"}, "notes_on_the_results": {"notes": ["The parameters are for atoms at rest. Velocities are for the γ ray of 73 keV. The splitting has the sign of eQVzz, for the ground level's tabulated quadrupole moment Q of +751 mb (Stone, IAEA, INDC(NDS)-0833, 2021).", "At Ir, a coarser mesh of k-points changes the quadrupole splitting by 0.07 mm/s.", "By Löwdin's projections in the DFT code, Ir's d orbitals hold 8.67 electrons, and dxy + dx²−y² − (dxz + dyz)/2 − dz² is −0.02, with z along the axis of Vzz. These counts move charge from anions to cations, so they compare only between sites with like neighbours, and to about 0.03 electron. A positive imbalance makes Vzz more positive, but uneven p orbitals, which aren't counted, often outweigh it.", "The isomer shift is against Ir metal, from the density at the nucleus by a straight line that is fitted to the measured shifts of 7 sites. So few sites make the known error itself unsure, and five of them are complex ions, which we calculated in salts of our own choice."]}, "run_times": {"this_property": ["r²SCAN single point with electric field gradients (8 atoms, 2,880 k-points): 54 s on 4 vCPUs (Intel Xeon).", "r²SCAN single point with electric field gradients on a coarser k-mesh as a check (8 atoms, 1,536 k-points): 32 s on 4 vCPUs (Intel Xeon).", "r²SCAN single point (8 atoms, 640 k-points): 29 s on 4 vCPUs (AMD EPYC).", "Together these used 7.7 vCPU-minutes."]}}